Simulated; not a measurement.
{"formula": "SrIn2Se2S2", "space_group": "Cccm", "property": "large polarons", "method": {"name": "r²SCAN+rVV10, by Fröhlich's model and Feynman's solution of it, from the band masses, the Born charges and the vibrations at Γ, with the response to a field in r²SCAN", "program": "dft", "known_error": "In our tests on six simple semiconductors and halides, the electrons' coupling lay within 20% of the value that follows from measurements in five (listed by Devreese, arXiv:cond-mat/0004497) and was half of it in CuCl (whose measured phonon we took from memory), and holes, edges of d or f bands and compounds of Pb, Bi or Po weren't tested."}, "notes": ["Spin–orbit coupling is left out. Where an edge is made of the levels of In or Se, other than s levels, it can change that carrier's mass severalfold, and the other values change with the mass.", "Masses are in electron masses, at the polar phonons' energy from each band edge, and α is the Fröhlich coupling. The model leaves out short-range forces, which can trap a carrier whatever its α.", "Here k is in the reciprocal vectors of the cell that is given.", "The remaining notes are on the crystal's structure and ground state.", "The gap in r²SCAN+rVV10 is typically 20 to 30% too narrow, by our tests."], "structure": {"cell": {"a": 6.661, "b": 10.644, "c": 10.784}, "sites": [["Sr", "4a", 0, 0, 0.25], ["In", "8l", 0.0028, 0.2769, 0], ["Se", "8k", 0.25, 0.25, 0.318], ["S", "8l", 0.2146, 0.0763, 0]], "relaxed_in": "r²SCAN+rVV10", "starting_structure": "a calculated one, made by putting other elements into a structure from the Materials Project or the Crystallography Open Database and relaxing it with the learned potential PET-OMat"}, "values": {"electron_frohlich_coupling": 0.924, "electron_polaron_binding_meV": 26, "electron_polaron_mass_m_e": 0.3, "hole_frohlich_coupling": 1.7, "hole_polaron_binding_meV": 50, "hole_polaron_mass_m_e": 1.2, "mean_longitudinal_polar_phonon_meV": 28}, "ground_state": {"method": "r²SCAN+rVV10", "program": "dft", "energy_above_hull_meV_per_atom": 13, "magnetic_order": "none"}, "notes_on_the_results": {"notes": ["ε∞ is 5.66 and ε₀ is 10.2, and 1/ε∞ − 1/ε₀, as a mean over directions, is 0.0792. The longitudinal polar modes that screen most lie between 18 and 41 meV.", "Electrons, at Γ: the conductivity mass is 0.26, and α uses ⟨√m⟩² = 0.27. Summed over the polar modes, α is 0.92, and with a mean phonon of 28 meV the length √(ħ/2mω) is 22.4 Å. The polaron is bound by 26.5 meV, and its mass is 0.30. Another valley at a point near k = (0.51, 0, 0), 0.11 eV further from the gap, is left out.", "Holes, at a point near k = (0, 0.35, 0): the conductivity mass is 0.82, and α uses ⟨√m⟩² = 0.95. Summed over the polar modes, α is 1.70, and with a mean phonon of 28 meV the length √(ħ/2mω) is 11.9 Å. The polaron is bound by 49.6 meV, and its mass is 1.2. With the band's anisotropy, the coupling is taken to add to the polaron's mass as α = 2.04 would in a round band. By direction and band, the masses run from about 0.41 to 1.7 or more, so one mass stands for them only roughly. Another valley at a point near k = (0, 0, 0.39), 0.06 eV further from the gap, is left out."]}, "run_times": {"this_property": ["r²SCAN+rVV10 finite-difference Γ-point phonons with their ground state (14 atoms, 48 k-points): 85 s on 16 vCPUs (AMD EPYC).", "r²SCAN DFPT permittivity and Born charges with their ground state (14 atoms, 48 k-points, further k-points of its own for the field's response): 24 s on 16 vCPUs (AMD EPYC).", "r²SCAN+rVV10 single point with band energies, 2 runs (14 atoms, 32 k-points): 13 s (bands at 56 k-points) and 18 s (bands at 99 k-points) on 16 vCPUs (AMD EPYC).", "r²SCAN+rVV10 single point with band energies, 6 runs (14 atoms, 32 k-points): from 12 s (bands at 1 k-point) to 22 s (bands at 14 k-points) on 4 vCPUs (AMD EPYC), summing to 1.7 min.", "Together these used 44 vCPU-minutes."]}}